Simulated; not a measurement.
{"formula": "SnGeTe2", "space_group": "R3m", "property": "Seebeck coefficient against doping and temperature", "of": {"carriers": "electrons"}, "method": {"name": "Boltzmann equation at a constant relaxation time, on HSE06's bands with spin–orbit coupling, as our own script fitted them to its levels and r²SCAN's", "program": "The DFT code and BoltzTraP2 26.3.1", "known_error": "In our tests on five undoped semimetals at 300 K, it had the wrong sign in two, and missed the measured coefficients by 8 to 79 μV/K, while it gave another, Fe₂VAl, a false gap of about 1 eV. In later tests with the DFT code on ScAs and WSi₂, whose bands overlap by over 1 eV, it had the right signs, and missed their small coefficients by up to 7 μV/K. In our tests on 16 doped crystals with gaps under 1 eV in r²SCAN, it missed 66 measured coefficients by 20 μV/K in the median, and nine in ten by under 70. Our checks add no k-points between the lines that a note describes, so a value can occasionally be off by several times what they show, above all where many bands cross near an edge, as in a supercell."}, "notes": ["Each mass is that of one parabolic band with as many electrons and the same conductivity or Seebeck coefficient. Those are of the electrons alone, and count the undoped crystal's own among them.", "The values without an axis are for grains of all orientations side by side.", "While one sign of carrier conducts, the coefficient depends on how the relaxation time changes with energy, and not on its length. The second set of values has scattering in proportion to the density of states, which in doped crystals missed measurements by more, nearly always falling short, and sometimes had the wrong sign.", "Doping only moves the Fermi level in the static crystal's bands, which is crude at 10²¹ per cm³. Phonon drag and polarons are left out, and whether the crystal can be so doped or so heated isn't calculated.", "The remaining notes are on the crystal's structure and ground state.", "With spin–orbit coupling a gap in r²SCAN+rVV10 is usually too narrow, so it needn't be nearer the real one than the gap without."], "caution": "Some of these results are doubtful; see the notes after them.", "values": {"net_doping_per_cm3": [1e+18, 1e+19, 1e+20, 1e+21], "seebeck_coefficient_microvolt_per_K": {"300 K": [-84, -197, -122, -39], "600 K": [-91, -139, -193, -75], "900 K": [-96, -115, -200, -105]}, "seebeck_coefficient_with_scattering_by_density_of_states_microvolt_per_K": {"300 K": [-24, -105, -40, -17], "600 K": [36, 10, -75, -34], "900 K": [35, 27, -43, -48]}, "seebeck_coefficient_by_axis_microvolt_per_K": {"a": {"300 K": [-26, -181, -123, -40], "600 K": [-42, -94, -192, -78], "900 K": [-51, -72, -185, -109]}, "c": {"300 K": [-211, -220, -119, -35], "600 K": [-214, -233, -196, -70], "900 K": [-207, -217, -226, -99]}}, "conductivity_over_relaxation_time_1e18_per_ohm_m_s": {"300 K": [0.88, 1.6, 13, 100], "600 K": [3.7, 4.1, 13, 99], "900 K": [8.1, 8.3, 14, 94]}, "conductivity_over_relaxation_time_by_axis_1e18_per_ohm_m_s": {"a": {"300 K": [0.91, 1.5, 12, 96], "600 K": [4.0, 4.1, 11, 93], "900 K": [8.7, 8.8, 13, 89]}, "c": {"300 K": [0.82, 1.9, 16, 120], "600 K": [3.2, 3.9, 15, 110], "900 K": [6.9, 7.4, 15, 100]}}, "undoped_seebeck_coefficient_microvolt_per_K": {"300 K": -52, "600 K": -85, "900 K": -93}, "undoped_seebeck_coefficient_with_scattering_by_density_of_states_microvolt_per_K": {"300 K": -2, "600 K": 39, "900 K": 36}, "undoped_seebeck_coefficient_by_axis_microvolt_per_K": {"a": {"300 K": 7, "600 K": -36, "900 K": -49}, "c": {"300 K": -196, "600 K": -210, "900 K": -206}}, "undoped_conductivity_over_relaxation_time_1e18_per_ohm_m_s": {"300 K": 0.86, "600 K": 3.7, "900 K": 8.1}, "undoped_conductivity_over_relaxation_time_by_axis_1e18_per_ohm_m_s": {"a": {"300 K": 0.91, "600 K": 4.0, "900 K": 8.7}, "c": {"300 K": 0.75, "600 K": 3.2, "900 K": 6.9}}, "undoped_carriers_of_each_sign_per_cm3": {"300 K": 3.3e+18, "600 K": 1.6e+19, "900 K": 4e+19}, "fermi_level_above_the_conduction_band_bottom_eV": {"300 K": [-0.02, 0.01, 0.11, 0.33], "600 K": [-0.04, -0.02, 0.08, 0.32], "900 K": [-0.06, -0.05, 0.03, 0.3]}, "conductivity_mass_in_electron_masses": {"300 K": [0.2, 0.2, 0.22, 0.27], "600 K": [0.22, 0.22, 0.23, 0.28], "900 K": [0.25, 0.25, 0.25, 0.3]}, "seebeck_mass_in_electron_masses": {"300 K": [0.61, 0.64, 0.99, 1.3], "600 K": [0.96, 0.97, 1.1, 1.3], "900 K": [1.1, 1.1, 1.2, 1.3]}, "highest_power_factor_over_relaxation_time_1e10_W_per_m_K2_s": {"300 K": 22, "600 K": 65, "900 K": 110}, "doping_at_that_power_factor_per_cm3": {"300 K": 3e+20, "600 K": 4e+20, "900 K": 6e+20}, "seebeck_coefficient_at_that_power_factor_microvolt_per_K": {"300 K": -85, "600 K": -121, "900 K": -134}, "with_a_coefficient_of_at_least_100_microvolt_per_K": {"highest_power_factor_over_relaxation_time_1e10_W_per_m_K2_s": {"300 K": 21}, "doping_at_that_power_factor_per_cm3": {"300 K": 2e+20}, "seebeck_coefficient_at_that_power_factor_microvolt_per_K": {"300 K": -102}}, "gap_of_these_bands_eV": 0.05}, "structure": {"cell": {"a": 4.184, "c": 24.708}, "sites": [["Sn", "3a", 0, 0, 0], ["Ge", "3a", 0, 0, 0.1752], ["Te", "3a", 0, 0, 0.5974], ["Te", "3a", 0, 0, 0.7841]], "relaxed_in": "r²SCAN+rVV10", "starting_structure": "a calculated one from the Alexandria database"}, "ground_state": {"method": "r²SCAN+rVV10", "program": "dft", "energy_above_hull_meV_per_atom": 63, "magnetic_order": "none"}, "notes_on_the_results": {"notes": ["The bands are r²SCAN's, corrected by a fit to HSE06's own levels at 57 k-points. Near the edges the fit misses a point that is left out of it by about 2 meV, on average.", "The bands have a gap of 0.05 eV, against an overlap of 0.05 eV in r²SCAN with spin–orbit coupling. A narrow gap or an overlap can change much with the method, and these results with it.", "Within 0.3 eV of their bottom, the conduction bands have minima at a point near k = (0.41, 0, 0.88) (6 valleys, with one spin), at a point near k = (0.19, 0.41, 1) (6 valleys, with one spin, 0.08 eV higher), at a point near k = (0.41, 0, 0.88) (6 valleys, with one spin, 0.09 eV higher) and at a point near k = (0.19, 0.4, 0.99) (6 valleys, with one spin, 0.14 eV higher). Here k is in the reciprocal axes of the conventional cell. Valleys with a barrier of under 15 meV between them count as one. Where the coupling parts the spins, a valley that is named for a point may lie beside it. Where two bands cross, the interpolation can make the crossing look like a valley.", "The sums count the calculated bands' states within 1.2 eV of the band edges, with BoltzTraP2's limit on the Fermi function's argument (fd._FD_XMAX) set to 60. For the second set, our script finds the mean squared velocity at each energy in bins of 0.005 meV, on up to eight randomly shifted k-meshes.", "BoltzTraP2 interpolated the bands from 3,409 k-points that symmetry leaves distinct, and misses further points near the edges by about 1 meV. The crystal's lattice planes lie up to 8.2 Å apart, so each k-point near a band edge was put on a line of 16 across the zone, at right angles to those planes. As a check, the sums were repeated with lines of half as many, and with a Fourier series that is smoother from one line to the next, and on a coarser mesh of the interpolated bands, each time with other random shifts. That changes the given tables of Seebeck coefficients and conductivities by 1% or less, with a coefficient's size taken as at least 86 μV/K and at most 500.", "The undoped crystal's own electrons and holes change the coefficient by 10 μV/K or more up to 10¹⁹ per cm³ at 300 K, up to 10²⁰ at 600 K and up to 10²⁰ at 900 K, and the second set's often at heavier doping and lower temperature too. Those values hang on the gap, and on giving electrons and holes the same relaxation time.", "The undoped values hang on the gap, and the coefficient above all on the assumption that electrons and holes have the same relaxation time. At 600 and 900 K the two sets disagree even in its sign, so the bands alone don't settle it.", "The highest power factor is sought among the dopings of 10¹⁷ to 10²¹ per cm³ that give the coefficient the carriers' own sign, and leave the Fermi level within 0.5 eV of the gap. At 300 K its coefficient is under 100 μV/K in size, so the carriers' own conduction of heat would leave a poor thermoelectric.", "The remaining notes are on the crystal's structure and ground state.", "Another structure of this formula, one from Alexandria in space group R-3m, lies 27 meV per atom below the crystal.", "In r²SCAN+rVV10, a gap as narrow as this crystal's is often half the real one, or less."]}, "run_times": {"this_property": ["r²SCAN single point, 2 runs (4 atoms): 3 s (100 k-points) and 6 s (392 k-points) on 4 vCPUs (AMD EPYC).", "r²SCAN single point with band energies, 5 runs (4 atoms, 242 k-points): from 4 s (bands at 9 k-points) to 9 s (bands at 151 k-points) on 4 vCPUs (AMD EPYC), summing to 32 s.", "r²SCAN+SOC single point with band energies, 19 runs (4 atoms, 196 k-points): from 14 s (bands at 48 k-points) to 73 s (bands at 216 k-points) on 16 vCPUs, summing to 11 min.", "r²SCAN+SOC single point with band energies, 3 runs (4 atoms, 196 k-points): from 13 s (bands at 4 k-points) to 18 s (bands at 10 k-points) on 4 vCPUs (AMD EPYC), summing to 46 s.", "Gaussian-process model of a hybrid's correction to the bands, 3 runs: 1 to 2 s each on 4 vCPUs (Intel Xeon), summing to 4 s.", "HSE06+SOC single point with band energies, 2 runs (4 atoms, 50 k-points, light settings): 81 s (bands at 20 k-points) and 88 s (bands at 27 k-points) on 16 vCPUs (AMD EPYC).", "BoltzTraP2, band interpolation and Boltzmann transport, 2 runs (4 atoms, 8 bands, 3,409 irreducible k-points): 4.4 to 5.2 min each on 16 vCPUs (AMD EPYC).", "BoltzTraP2, band interpolation and Boltzmann transport, 2 runs (4 atoms, 8 bands): 1.9 min (3,409 irreducible k-points) and 2.0 min (2,073 irreducible k-points) on 4 vCPUs (AMD EPYC).", "BoltzTraP2, band interpolation and search for valleys (4 atoms, 8 bands, 604 irreducible k-points): 28 s on 4 vCPUs (AMD EPYC).", "Together these used 6.7 vCPU-hours."]}}